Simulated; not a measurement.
{"step": "SiCl3OCH(CH2N(CH3)2)(CH3)* → SiCl2OCH(CH2N(CH3)2)(CH3)* + Cl*", "face": "δ-Ni₂Si(100)", "about": "Part of a network of reactions for the thermal atomic layer deposition of Ni2Si on itself. The slab was cut from the crystal at rev-vdW-DF2's lattice (a = 5.016, b = 3.715, c = 7.040 Å), and is 6.9 Å thick, with its lowest 44% of atoms held and Ni outermost. In rev-vdW-DF2 it had the lowest surface energy, by only 1 to 3%, of 57 endings of 9 low-index faces that aren't polar, each in its smallest cell, at chemical potentials midway between those of the film's equilibria with its two neighbouring solids. In rev-vdW-DF2's tests of this slab with Cl, CO and an adatom, a finer k-mesh than the energies' moved an energy of adsorption by up to 0.007 eV (0.5%), a wider cell (where the site was the same) by 0.009 eV (0.7%), and more held layers by 0.07 eV (5.0%), where the percentages are of those energies' mean size. The film is taken to be this form of the crystal, though it may grow in another, or be amorphous.", "method": "Plane-wave PAW DFT in our DFT code. rev-vdW-DF2 made the structures and vibrations, from starts that learned potentials proposed, and r²SCAN+rVV10, optB88-vdW and RPBE are single points on those structures. optB88-vdW is close kin to rev-vdW-DF2, so their agreement shows little, and RPBE has no dispersion, so it binds large fragments too weakly. A star marks what is adsorbed. Each fragment is alone in its cell on a clean face, where a film that grows is crowded and rough. Energies are electronic, with no zero-point energy unless they say so. The slab is Ni72Si36, with its lowest 48 atoms held, in a cell of 1.57 nm² by 25 Å, with a dipole correction. Its k-mesh is 2×2 shifted for structures and 2×2 shifted for energies, which are extrapolated from a Gaussian smearing of 0.2 eV. Each energy had a search for lower electronic states. rev-vdW-DF2's also tested for a magnet, and the other methods have spin only where it found one. Wavenumbers are with the slab held still, so by the reduced mass the stretch of a bond to one of its atoms is too low, by up to about half where that atom is much the lighter. Reactants and products are each at their lowest found, and apart, from runs that aren't among those timed here. For a metal complex that any cycle doses, a whole silane, H2, O2, O3 and N2O, that is only among the forms in which it lands from the gas. Free molecules and solids were relaxed in rev-vdW-DF2 too, in cells and meshes of their own, and each method has one cutoff for them and the slab. Atoms count as bonded within 1.22 times the sum of their covalent radii plus 0.1 Å, and hollows of different stacking aren't told apart.", "search": "The learned potential PET-MAD began 18 scans and 40 guesses with the bonds half made, and refined the lowest, which it also tried at 24 other places. Another learned potential climbed from 32 copies of the lowest tops. DFT tried 1 of the lowest paths, and a lower one may exist. Moves between sites and conformers are taken to be faster than the step. One calculator jumped between all these structures, which is the likely cause of any warning on its trajectory's energy.", "known_errors": ["Against 15 barriers of small molecules on Ru, Rh, Ir and NiAl, derived from measurements (three are those of functionals that match molecular beams, one of them RPBE), the mean absolute error was 0.41 eV (46% of the mean size) in rev-vdW-DF2, 0.50 (55%) in r²SCAN+rVV10, 0.35 (39%) in optB88-vdW and 0.16 (18%) in RPBE. On average rev-vdW-DF2 put the 7 from the gas 0.56 eV (77%) too low, the 5 splittings on the surface 0.29 eV (31%) too low and the 3 recombinations 0.28 eV (22%) too high. In rev-vdW-DF2, 29 differences between them of over 0.2 eV (0.87 on average) were 58% off, and 86% had the right sign. So rev-vdW-DF2 missed our pass mark (0.2 eV and 25%, with differences under 50% off and 85% right in sign). RPBE met it. Trends between faces are barely tested. No measured case had a halogen, a precursor or a large ligand, or was on Mo or a silicide.", "A random 162 steps were searched again on PET-MAD alone, about three times as hard and from another seed. In rev-vdW-DF2 its top was over 0.1 eV lower (about 14% of a typical barrier) in 24, and that much higher in 11. Only 10 of the lower ones were converged saddles that lead to the products, and those were at most 0.5 eV lower.", "As a test of the program alone, VASP made r²SCAN+rVV10 single points on the same structures for 1099 steps of smaller fragments without spin. Its barriers differed from our DFT code's by a mean 0.004 eV (0.6% of their mean size), and by at most 0.03."], "outcome": "The top is a saddle that was converged on DFT's forces, with a negative curvature along its mode. DFT relaxations from its two sides gave the structures before and after it. Those could stop at 0.05 eV/Å, so either may be a shelf and no true minimum. It's the highest point of a path of several stages, not all of which DFT followed.", "top_above_the_reactants_eV": {"rev-vdW-DF2": 0.24, "r²SCAN+rVV10": 0.28, "optB88-vdW": 0.35, "RPBE": 0.57, "range": "0.33 eV, 92% of their mean size (0.11 eV without RPBE)"}, "top_above_the_free_molecule_eV": {"rev-vdW-DF2": -1.49, "r²SCAN+rVV10": -1.71, "optB88-vdW": -1.53, "RPBE": 0.59, "range": "2.30 eV, 173% of their mean size (0.22 eV without RPBE)", "signs": "differ, but only by RPBE's"}, "reaction_energy_eV": {"rev-vdW-DF2": -1.41, "r²SCAN+rVV10": -1.55, "optB88-vdW": -1.26, "RPBE": -1.08, "range": "0.47 eV, 35% of their mean size (0.29 eV without RPBE)", "signs": "agree"}, "rates": {"about": "By transition-state theory, at kT/h over the highest in free energy of the top and the two sides, with no tunnelling, diffusion or count of equivalent paths. Where two fragments meet, a constant is per site, and is to be multiplied by both coverages. The adsorbate's atoms vibrate harmonically on a rigid slab, with imaginary modes and those under 50 cm⁻¹ raised to that, which understates the entropy of what is loosely bound.", "°C": [200, 300, 400], "forward": {"rev-vdW-DF2_zero_point_change_to_the_top_eV": -0.02, "rev-vdW-DF2_prefactor_over_the_top_at_300_°C_per_s": "9.3e+11", "log10_rate_constant_per_s": {"rev-vdW-DF2": [9.5, 10.0, 10.3], "r²SCAN+rVV10": [9.1, 9.6, 10.0], "optB88-vdW": [8.4, 9.0, 9.5], "RPBE": [6.0, 7.1, 7.8], "range": [3.5, 2.9, 2.5], "range_without_RPBE": [1.1, 1.0, 0.8]}}, "backward": {"rev-vdW-DF2_zero_point_change_to_the_top_eV": 0.01, "rev-vdW-DF2_prefactor_over_the_top_at_300_°C_per_s": "2.4e+12", "log10_rate_constant_per_s": {"rev-vdW-DF2": [-5.4, -2.3, -0.1], "r²SCAN+rVV10": [-7.2, -3.7, -1.3], "optB88-vdW": [-4.9, -1.9, 0.3], "RPBE": [-5.3, -2.2, 0.0], "range": [2.3, 1.8, 1.6], "range_without_RPBE": [2.3, 1.8, 1.6]}}, "from_the_gas": {"about": "Of an ideal gas that is trapped at every collision, and then either leaves or takes this step, on 15 sites a nm².", "collisions_per_site_and_s_at_10_Pa": [5200.0, 4800.0, 4400.0], "log10_chance_per_collision": {"rev-vdW-DF2": [0.0, 0.0, 0.0], "r²SCAN+rVV10": [0.0, 0.0, 0.0], "optB88-vdW": [0.0, 0.0, 0.0], "RPBE": [-13.7, -12.5, -11.5], "range": [13.7, 12.5, 11.5], "range_without_RPBE": [0.0, 0.0, 0.0]}}}, "in_rev-vdW-DF2": {"apart": {"SiCl3OCH(CH2N(CH3)2)(CH3)*": "N to 1 Ni; Cl to 1 Ni", "SiCl2OCH(CH2N(CH3)2)(CH3)*": "N to 1 Ni; Si to 2 Ni; Cl to 1 Ni", "Cl*": "Cl to 2 Ni"}, "along_the_path": {"before": {"eV_against_the_top_on_the_structures_mesh": -0.14, "parting_Si20–Cl21_Å": 2.22, "bonded": "N to 1 Ni; O to 1 Ni; Si to 1 Ni; Cl to 1 Ni (×2)"}, "top": {"eV_against_the_top_on_the_structures_mesh": 0.0, "parting_Si20–Cl21_Å": 2.52, "bonded": "N to 1 Ni; O to 1 Ni; Si to 1 Ni; Cl to 1 Ni (×2)"}, "after": {"eV_against_the_top_on_the_structures_mesh": -0.78, "parting_Si20–Cl21_Å": 4.14, "bonded": "N to 1 Ni; Si to 1 Ni; Cl to 2 Ni; Cl to 1 Ni"}}, "at_the_top": {"bonds_to_the_slab_Å": {"N10–Ni(s)": [2.06], "O19–Ni(s)": [2.1], "Si20–Ni(s)": [2.28], "Cl21–Ni(s)": [2.23], "Cl23–Ni(s)": [2.43]}, "own_bonds_Å": {"C1–C5": 1.52, "C5–C7": 1.53, "C7–N10": 1.5, "N10–C11": 1.49, "N10–C15": 1.49, "C5–O19": 1.45, "O19–Si20": 1.74, "Si20–Cl21": 2.52, "Si20–Cl22": 2.12, "Si20–Cl23": 2.16}, "bader_charge_e": -0.44, "bader_charges_e": {"C1": 0.01, "C5": 0.47, "C7": 0.28, "N10": -0.91, "C11": 0.29, "C15": 0.29, "O19": -1.28, "Si20": 2.12, "Cl21": -0.54, "Cl22": -0.71, "Cl23": -0.68}, "work_function_eV": {"clean": 4.96, "with_it": 4.46}, "d_band_centre_of_the_bonded_atoms_when_clean_eV": -1.42, "largest_move_of_a_slab_atom_Å": 0.43, "wavenumbers_cm-1": "56i 38 52 57 75 89 110 117 141 160 163 176 197 204 209 222 223 253 289 298 331 342 345 397 427 465 474 495 531 618 808 840 889 914 977 1000 1016 1075 1082 1116 1156 1165 1214 1274 1297 1338 1354 1368 1384 1408 1417 1422 1426 1436 1442 1442 1456 2888 2892 2901 2933 2946 2966 2973 3002 3015 3032 3044 3070", "structure_Å": "C1 0.00 0.00 3.09; H2 0.98 -0.36 3.42; H3 -0.23 -0.45 2.11; H4 -0.76 -0.34 3.81; C5 -0.02 1.52 2.98; H6 0.25 1.96 3.95; C7 -1.44 1.95 2.61; H8 -2.03 1.78 3.54; H9 -1.85 1.27 1.85; N10 -1.70 3.35 2.14; C11 -3.12 3.64 2.47; H12 -3.77 2.89 1.99; H13 -3.39 4.64 2.09; H14 -3.27 3.61 3.57; C15 -0.86 4.33 2.87; H16 -1.00 4.24 3.96; H17 0.20 4.19 2.62; H18 -1.16 5.34 2.56; O19 0.96 2.02 2.05; Si20 2.70 1.91 2.10; Cl21 4.93 0.76 1.95; Cl22 2.88 1.47 4.16; Cl23 3.33 3.97 2.12; Ni(s) -1.50 3.52 0.10; Ni(s) 1.64 1.47 0.13; Ni(s) 4.79 -0.40 0.05; Ni(s) 2.97 3.68 -0.27"}}, "notes": ["SiCl3OCH(CH2N(CH3)2)(CH3)* is taken as it lands from the gas, with no full bond from its Si to the slab. A form with one may be much lower, and may be the one in which it lands on another face.", "Whatever has over nine atoms other than H is in a wider cell than the rest. Each energy is taken against its own cell's clean slab."], "doubts": ["Some of these results are doubtful; see the notes after them."], "notes_on_the_results": {"doubts": ["On PET-MAD the molecule broke as it landed in 34 of 112 tries, so it probably also has a faster way to split than this one."]}, "run_times": ["a search for a fragment's poses with the learned potential PET-MAD (131 atoms): 1,769 s on 16 vCPUs (Intel Xeon).", "a search for a step's saddles with the learned potential PET-MAD (131 atoms): 4,062 s on 16 vCPUs (AMD EPYC).", "rev-vdW-DF2 search for a saddle and its ends in our DFT code, with the learned potential PET-MAD choosing the steps (131 atoms): 1,017 s on 16 vCPUs (AMD EPYC).", "rev-vdW-DF2 relaxation of a slab in our DFT code (108 atoms): 70 s on 16 vCPUs (AMD EPYC).", "rev-vdW-DF2 single point on a slab in our DFT code, with a search for lower electronic states, 3 runs (108 to 131 atoms): 65 to 819 s each on 16 vCPUs (AMD EPYC, Intel Xeon).", "r²SCAN+rVV10 single point on a slab in our DFT code, with a search for lower electronic states, 2 runs (108 to 131 atoms): 265 to 272 s each on 16 vCPUs (AMD EPYC).", "optB88-vdW single point on a slab in our DFT code, with a search for lower electronic states, 2 runs (108 to 131 atoms): 74 to 76 s each on 16 vCPUs (AMD EPYC).", "RPBE single point on a slab in our DFT code, with a search for lower electronic states, 2 runs (108 to 131 atoms): 70 to 111 s each on 16 vCPUs (AMD EPYC, Intel Xeon).", "searches for saddles and their ends with a learned potential, and not DFT (131 atoms): 28 s on one shared H100.", "rev-vdW-DF2 force constants of an adsorbate by finite differences in our DFT code, 4 runs (131 atoms): 1,034 to 2,249 s each on 16 vCPUs (AMD EPYC, Intel Xeon)."]}